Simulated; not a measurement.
{"formula": "Ba2YWO6", "space_group": "C2/m", "property": "lattice thermal conductivity", "of": {"temperature_K": 600}, "method": {"name": "the phonons' Boltzmann equation with three-phonon, four-phonon and isotope scattering but none by spins, and wave-like tunnelling between branches, on forces from r²SCAN+U", "program": "The DFT code, phono3py 4.13 and FourPhonon 1.3, with our own scripts for the force constants", "known_error": "Our test against measurement left out runs that failed such a check."}, "notes": ["The crystal is taken as perfectly ordered, and any mixing of its elements on one kind of site, as in a solid solution, would usually lower the conductivity, and greatly if their masses differ widely.", "The forces are those of the antiferromagnetic state that was calculated, at 0 K. Heat that the spins carry is left out, and so is their scattering of phonons. That scattering would lower the lattice's part, above all where the spins are disordered. In our test at 300 K, MnF₂, MnO and MnTe, and NiO and Fe₂O₃ with a U, came out at 0.7 to 1.4 times their measured conductivities, but Cr₂O₃ at 3.4 times.", "An element's sites are numbered in the order in which the structure lists them.", "Wavevectors q are in the reciprocal axes of the conventional cell.", "The values leave out spin–orbit coupling.", "The remaining notes are on the crystal's structure and ground state.", "The gap in r²SCAN+U may be too narrow, but a U on Mo or W can also open a gap in a crystal that is really a metal.", "The magnetic orders were compared without spin–orbit coupling, which is strong on W, and can change which is lowest.", "r²SCAN+U can choose the wrong magnetic order, or give one to a crystal that really has none.", "A U can give moments to a compound with one d electron that really has none, as it does the metal SrVO₃, and VO₂, whose ions really pair."], "caution": "Some of these results are doubtful; see the notes after them.", "structure": {"cell": {"a": 8.467, "b": 8.5, "c": 5.923, "beta": 135.49}, "sites": [["Ba", "4g", 0, 0.2512, 0], ["Y", "2c", 0, 0, 0.5], ["W", "2d", 0, 0.5, 0.5], ["O", "4h", 0, 0.2623, 0.5], ["O", "4i", 0.2496, 0, 0.04], ["O", "4i", 0.2832, 0, 0.5416]], "relaxed_in": "r²SCAN+U (U = 3 eV on W)", "starting_structure": "a calculated one from the Alexandria database"}, "values": {"conductivity_W_per_m_K": null}, "ground_state": {"method": "r²SCAN+U", "program": "dft", "energy_above_hull_meV_per_atom": 0, "magnetic_order": "antiferromagnetic"}, "notes_on_the_results": {"notes": ["Those differ slightly, which adds to the error of any difference between the runs, and can by itself fail a check.", "The conductivity isn't settled, since the fitted force constants miss the harmonic forces by 5.7%, where the limit is 5%. That is a failure of the fit, which in a magnet or a metal can come of the electrons changing their state as the atoms move.", "The fitted force constants miss the cubic forces by 35.1%, where the limit is 25%. That is a failure of the fit, which in a magnet or a metal can come of the electrons changing their state as the atoms move. Its phonons' widths are on average 8.8% of their frequencies, where we trust this perturbation theory only up to 8%. The solution itself came to 1.54 W/(m K), as a mean over directions. That and the figures below may be far off, and count as no values. In our tests, crystals that were too anharmonic mostly came out at 0.4 to 0.9 times their measured conductivities, but CuI at 4 times. The force constants were fitted to the forces in 68 randomly displaced supercells, with Born charges found by perturbation theory with PBEsol+U, on the crystal as relaxed in that, with a U of 6.2 eV on W.", "By direction, the solution came to 1.41 W/(m K) along a, 1.47 along b and 1.60 along c, and its principal values are 1.40, 1.47 and 1.74. The lowest lies 5° from a.", "The heat capacity is 2.63 MJ/(m³ K). In displacements as large as classical thermal motion's, the cubic forces are 25% of the harmonic ones. The strongest bonds set that figure, which says little of a loosely held atom. Over all the modes, most of which carry little heat, the phonons' widths are on average 8.8% of their frequencies. Four-phonon collisions make 24% of the scattering of those that carry the heat.", "Half of the heat is carried by phonons below 98 cm⁻¹, and nine tenths below 284, in a spectrum that reaches 818 and whose widest gap runs from 414 to 467. Half is carried by free paths of over 2.0 nm, in modes that hold 4.7% of the heat capacity. Half is carried by phonons that are faster than 2.3 km/s, and half by those that live longer than 1.2 ps. These medians follow whichever modes still carry the heat, so more scattering can raise them.", "By frequency, in steps of 50 cm⁻¹ from zero, the shares of the heat are 25, 25, 27, 6, 5, 4, 3 and 2%, with 4% above 400. By branch, counted from the lowest at each wavevector, the first 6 carry 16, 18, 9, 5, 1 and 1%, and the other 24 together 50%.", "These are the 8 modes with the largest shares of the heat on this mesh of 882 wavevectors, each with its number of equivalent wavevectors, its frequency, speed and lifetime, and their joint share: branch 3 at q = (5/63, 1/7, −1/9), ×4, 48 cm⁻¹, 5.2 km/s, 3.2 ps, 1.6%; branch 2 at q = (0, 1/7, 0), ×2, 19 cm⁻¹, 3.3 km/s, 16 ps, 1.6%; branch 3 at q = (0, 1/7, 0), ×2, 33 cm⁻¹, 5.6 km/s, 4.8 ps, 1.4%; branch 3 at q = (5/63, 0, −1/9), ×2, 38 cm⁻¹, 5.6 km/s, 3.7 ps, 1.3%; branch 2 at q = (5/63, 1/7, −1/9), ×4, 29 cm⁻¹, 3.1 km/s, 5.4 ps, 1.0%; branch 1 at q = (5/63, 1/7, −1/9), ×4, 24 cm⁻¹, 3.1 km/s, 5.0 ps, 0.9%; branch 1 at q = (0, 1/7, 0), ×2, 13 cm⁻¹, 2.5 km/s, 15 ps, 0.9%; branch 2 at q = (2/9, 0, −1/9), ×2, 25 cm⁻¹, 2.8 km/s, 8.5 ps, 0.9%. The modes nearest Γ also stand for the longer waves that the mesh misses, so their shares, and those of the lowest frequencies, depend on the mesh. The four-phonon rates are sampled at random, so the lifetime and share of a mode that is scattered mostly that way can be far off.", "It would be 27% higher without four-phonon scattering, the same with one isotope of each element, and 1% lower by relaxation times, which treat every collision as resisting the flow. Tunnelling between modes gives 35% of it, or 0.54 W/(m K), which is left out of the shares of the heat above. Our own correction for the longest sound waves, which phono3py's mesh samples poorly, gives 4% of the conductivity. In grains of 100 nm, whose walls scatter every phonon, it is 1.48 W/(m K), or 96% as much. That includes 0.54 W/(m K) of tunnelling, which was calculated again with the walls' scattering added to the modes' widths. Of the heat in those grains, tunnelling aside, half is carried below 109 cm⁻¹ and nine tenths below 291, and the lowest three branches carry 41%. With tunnelling, the conductivity within such a grain is 1.36 W/(m K) along a, 1.40 along b and 1.54 along c. Tunnelling isn't calculated again for the mean values without four-phonon scattering and with one isotope of each element, but is held at 0.54 W/(m K).", "By the fitted force constants, the lowest optical mode at Γ is 32 cm⁻¹, with 98% of its kinetic energy on O (51% on O2 and 46% on O1); and the lowest mode of the waves that double the cell, at q = (1, 0, 1/2), is 69 cm⁻¹, with 55% of its kinetic energy on O (30% on O2 and 25% on O1) and 45% on Ba. Under 40 cm⁻¹ the fit can be off by tens of cm⁻¹, and can hide a weak instability. A mode can be low because its atoms are heavy, so these shares needn't show which atom is held most loosely.", "At 600 K its phonons are strongly damped. Heat then also shifts their frequencies, which is left out, and can change the value by a third or more.", "In its harmonic spectrum, by frozen waves, a mode at Γ or on the zone's boundary is too soft, beside the calculation's noise, to be sure of its frequency or that it's real.", "The remaining notes are on the crystal's structure and ground state.", "The lowest calculated mixture of competing phases rests on the fitted energy of W, with which that metal's compounds are usually off by 0.1 eV for each of its atoms, and seldom by over 0.3. Alloys and other metal-rich compounds of W are left out in r²SCAN+U, and one of them might lower the mixture."]}, "run_times": {"this_property": ["Drawing of randomly displaced supercells: 2 s on 4 vCPUs (AMD EPYC).", "r²SCAN+U single point (100 atoms, 6 k-points, spin-polarised): 27 min on 32 vCPUs (Intel Xeon).", "r²SCAN+U single point, 2 runs (100 atoms, spin-polarised): 7.8 min (6 k-points) and 13 min (12 k-points) on 16 vCPUs (AMD EPYC).", "r²SCAN+U single point, 71 runs (spin-polarised): from 27 s (60 atoms, 6 k-points) to 6.2 min (100 atoms, 12 k-points) on 16 vCPUs (AMD EPYC), summing to 1.7 h.", "PBEsol+U single point, 4 runs (20 atoms, spin-polarised): from 13 s (24 k-points, light settings) to 23 s (36 k-points) on 4 vCPUs (AMD EPYC), summing to 68 s.", "PBEsol+U search for the lowest filling of the orbitals, 2 runs (20 atoms, 8 k-points, spin-polarised, light settings): 7 to 76 s each on 4 vCPUs (AMD EPYC).", "PBEsol+U relaxation, 2 runs (20 atoms, spin-polarised): 23 s (150 k-points, 2 steps) and 31 s (36 k-points, 9 steps) on 16 vCPUs (AMD EPYC).", "PBEsol+U single point with band energies, 2 runs (20 atoms, 150 k-points, spin-polarised): 37 s (bands at 60 k-points) and 57 s (bands at 132 k-points) on 16 vCPUs (AMD EPYC).", "PBEsol+U DFPT permittivity and Born charges with their ground state (20 atoms, 60 k-points, further k-points of its own for the field's response, spin-polarised): 2.2 min on 16 vCPUs (AMD EPYC).", "phono3py and FourPhonon, phonon Boltzmann transport with three-phonon scattering and randomly sampled four-phonon processes, after a fit of force constants to given forces (10 atoms, 882 three-phonon q-points): 5.1 min on 16 vCPUs (AMD EPYC).", "Together these used 50 vCPU-hours."]}}